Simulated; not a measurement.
{"formula": "Ba2Pd6AlAs", "space_group": "R-3m", "property": "Bader charges", "method": {"name": "r²SCAN, with Bader's analysis of the density", "program": "our DFT code", "known_error": "In our tests on over 100 crystals, our DFT code's and VASP's mean charges of an element differed by 0.01 e in the median, and by about 0.3 e at most, in perchlorates, where our DFT code's match a calculation with all the electrons."}, "notes": ["A Bader charge is not an oxidation state: in a salt it's usually smaller, and in an alloy it also counts how the atoms share the space.", "Our own script averages the atoms' charges, and gives any maximum of the density on a bond between two like atoms of a non-metal or metalloid to those atoms.", "Electrons between the atoms, as in an electride, count as an atom's unless the density has a maximum there."], "caution": "The crystal's structure or ground state is in some doubt; see the notes after the results.", "values": {"mean_charges_e": {"Ba": 1.34, "Pd": -0.7, "Al": 1.81, "As": -0.28}, "mean_basin_volumes_Å3": {"Ba": 26.8, "Pd": 23.2, "Al": 7.8, "As": 18.6}}, "structure": {"cell": {"a": 6.682, "c": 17.016}, "sites": [["Ba", "6c", 0, 0, 0.2838], ["Pd", "18h", 0.1356, 0.8644, 0.1142], ["Al", "3a", 0, 0, 0], ["As", "3b", 0, 0, 0.5]], "relaxed_in": "r²SCAN", "starting_structure": "a calculated one from the Alexandria database"}, "ground_state": {"method": "r²SCAN", "program": "our DFT code", "energy_above_hull_meV_per_atom": 68, "magnetic_order": "none"}, "notes_on_the_results": {"notes": ["The remaining notes are on the crystal's structure and ground state.", "The ground state's bands, in r²SCAN, touch or overlap only slightly, and that functional can close a real gap."]}, "run_times": {"this_property": ["Our DFT code, r²SCAN single point with Bader charges (10 atoms, 432 k-points): 36 s on 4 vCPUs (AMD EPYC)."]}}